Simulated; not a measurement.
{"formula": "CuInTe2", "space_group": "I-42d", "property": "the electronic and static permittivities, Born charges and optical vibrations at Γ", "method": {"name": "the dielectric response, starting from the crystal as relaxed in HSE06", "program": "our DFT code", "as_run": ["Our DFT code calculated the response to a field and the vibrations at Γ by perturbation theory in HSE06, for the relaxed crystal. The force constants come from a coarser k-mesh than usual, and are corrected by the change that r²SCAN shows between the two."], "in_general": "Perturbation theory gives the electronic permittivity and, except in most magnets, the Born charges. Where it can't take the ground state's functional, another stands in. Harmonic vibrations give the ions' part. Against measurements, r²SCAN's electronic permittivity was typically 5% off (HSE06's 2%), at worst 31% high or 66% low, and the top frequency 3%. Across 120 crystals, r²SCAN's static permittivity was typically 4% off below 20, and 21% above. Our DFT code gives the electrons' response and force constants. A repeat uses VASP. Our own scripts take slopes where runs give only forces or Berry phases, impose symmetry and sum rules, find the modes, and apply Gonze and Lee's formulas."}, "notes": ["Our DFT code calculated the response to a field and the vibrations at Γ by perturbation theory in HSE06, for the relaxed crystal. The force constants come from a coarser k-mesh than usual, and are corrected by the change that r²SCAN shows between the two."], "caution": "Some of these results are doubtful; see the notes after them.", "structure": {"cell": {"a": 6.248, "c": 12.533}, "sites": [["Cu", "4a", 0, 0, 0], ["In", "4b", 0, 0, 0.5], ["Te", "8d", 0.2223, 0.25, 0.125]], "relaxed_in": "HSE06", "starting_structure": "a measured one from the Crystallography Open Database"}, "values": {"electronic_permittivity": null, "static_permittivity": null, "refractive_index": null, "birefringence": null, "lowest_optical_vibration_at_Γ_in_cm⁻¹": null, "highest_vibration_at_Γ_without_the_longitudinal_shift_in_cm⁻¹": null, "highest_vibration_at_Γ_with_the_longitudinal_shift_in_cm⁻¹": null}, "notes_on_the_results": {"notes": ["This tool's values are printed only as calculated, and are too unsure to count as results. The response to a field didn't converge with the k-points of our usual mesh, and no finer one was run.", "Electronic permittivity ε∞, with the ions held: 8.51 in the plane of a and b and 8.37 along c, with a mean of 8.46. Well below the gap and above the vibrations, the mean gives a refractive index of 2.909, and the birefringence is 0.024, with the lower index for a field along c.", "Born charges in e, as means over directions: Cu +0.97, In +2.76, Te −1.86 (principal values −2.40, −1.64 and −1.54).", "Static permittivity, with the ions free and the cell held: 10.6 in the plane of a and b and 11.2 along c, with a mean of 10.8. Of the 2.32 that the ions add to the mean, 0.58 comes from the vibration at 167 cm⁻¹ (kinetic energy 52% Te and 48% In), 0.52 from that at 157 cm⁻¹ (51% Cu, 38% Te and 11% In) and 0.41 from that at 170 cm⁻¹ (54% In and 44% Te). The lowest vibration that adds 0.1 or more is at 62 cm⁻¹ (42% Te, 30% In and 28% Cu), and adds 0.20. The polar vibrations' mean frequency, weighted by what each adds and taken over inverse squares, is 128 cm⁻¹.", "Optical vibrations at Γ, without the longitudinal shift, in cm⁻¹: 52* (×2), 62*, 66* (×2), 70, 124, 127, 128* (×2), 138, 142, 152* (×2), 157*, 167* (×2), 167*, 170* (×2), 172. Those marked * are infrared-active. The lowest one's kinetic energy is 48% Te, 29% In and 23% Cu, and the highest one's 52% Te and 45% In. With the field that a long polar wave brings, the highest frequency in any direction is 184 cm⁻¹, and that vibration's kinetic energy is 53% In and 42% Te."], "on_the_method": {"caveats": ["This tool's values are printed only as calculated, and are too unsure to count as results."]}}, "run_times": {"this_calculation": ["Our DFT code, HSE06 DFPT Γ-point phonons with their ground state (8 atoms, 16 k-points): 7.8 min on 16 vCPUs (AMD EPYC).", "Our DFT code, r²SCAN DFPT Γ-point phonons with their ground state (8 atoms, 16 k-points): 2.3 min on 4 vCPUs (AMD EPYC).", "Our DFT code, r²SCAN DFPT Γ-point phonons with their ground state (8 atoms, 147 k-points): 6.0 min on 16 vCPUs (AMD EPYC).", "Our DFT code, HSE06 single point (8 atoms, 32 k-points): 28 s on 16 vCPUs (AMD EPYC).", "Our DFT code, HSE06 DFPT permittivity and Born charges with their ground state (8 atoms, 32 k-points): 8.2 min on 16 vCPUs (AMD EPYC).", "Together these used 6.1 vCPU-hours."]}}